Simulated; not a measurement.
{"formula": "Ca3PdPt", "space_group": "P2_1/c", "property": "Bader charges", "method": {"name": "r²SCAN, with Bader's analysis of the density", "program": "our DFT code", "known_error": "In our tests on over 100 crystals, our DFT code's and VASP's mean charges of an element differed by 0.01 e in the median, and by about 0.3 e at most, in perchlorates, where our DFT code's match a calculation with all the electrons."}, "notes": ["A Bader charge is not an oxidation state: in a salt it's usually smaller, and in an alloy it also counts how the atoms share the space.", "Our own script averages the atoms' charges, and gives any maximum of the density on a bond between two like atoms of a non-metal or metalloid to those atoms.", "Electrons between the atoms, as in an electride, count as an atom's unless the density has a maximum there.", "The values leave out spin–orbit coupling."], "structure": {"cell": {"a": 8.938, "b": 7.473, "c": 8.222, "beta": 107.02}, "sites": [["Ca", "4e", 0.0548, -0.0004, 0.2126], ["Ca", "4e", 0.2864, 0.155, 0.6093], ["Ca", "4e", 0.3511, 0.6914, 0.4899], ["Pd", "4e", 0.4152, 0.0353, 0.3246], ["Pt", "4e", 0.0602, 0.6736, 0.0265]], "relaxed_in": "r²SCAN", "starting_structure": "a calculated one from the Alexandria database"}, "values": {"mean_charges_e": {"Ca": 1.3, "Pd": -1.92, "Pt": -1.98}, "mean_basin_volumes_Å3": {"Ca": 16.1, "Pd": 42.5, "Pt": 40.4}}, "ground_state": {"method": "r²SCAN", "program": "our DFT code", "energy_above_hull_meV_per_atom": 35, "magnetic_order": "none"}, "run_times": {"this_property": ["Our DFT code, r²SCAN single point with Bader charges (20 atoms, 180 k-points): 47 s on 16 vCPUs (Intel Xeon)."]}}